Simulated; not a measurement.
{"formula": "Cr2GaC", "space_group": "P6_3/mmc", "property": "surface energy and work function", "of": {"face": "(1 0 -1 1)", "terminations": ["Cr, with C at 1.05 Å beneath it as cut", "Ga, with Cr at 0.42 Å and C at 1.05 Å beneath it as cut"]}, "method": {"name": "r²SCAN on a slab", "program": "dft", "known_error": "In our r²SCAN tests on four faces of Fe and Ni, work functions were 0.25 to 1.0 eV too low, and Fe's mean surface energy matched measurement; other magnets' are untested."}, "notes": ["The slab was started in the crystal's magnetic order, and no other was tried at the face.", "The surface stress is rough: in our test on one face of a metal, it went from 0.8 to 1.9 N/m with the mesh and the thickness.", "The moments are sizes, for each element's outermost atoms, however deep those lie. Each is within a sphere whose radius is about 0.4 of its atom's shortest bond, so a change in that bond at the face changes the value by that alone.", "The cut isn't flat, but goes round some atoms.", "The cut breaks 31.8 Cr–Cr (2.69 to 2.96 Å), 13.2 Cr–Ga (2.69 Å), 10.6 Cr–C (2.00 Å) and 10.6 Ga–Ga (2.96 Å) bonds per nm², for the two new faces together.", "The slab's two sides differ, so its energy and stress are their means, and any pair of numbers is in the order of the terminations.", "The slab is bare and stoichiometric. A learned potential (PET-OMat) chose its cut and starting positions, from which r²SCAN relaxed it, with its middle held. A reconstruction may have been missed, and no other thickness was tried.", "The remaining notes are on the crystal's structure and ground state.", "r²SCAN can give a metal moments that are too large, or that the real one lacks, and can choose the wrong order."], "structure": {"cell": {"a": 2.963, "c": 12.474}, "sites": [["Cr", "4f", "1/3", "2/3", 0.5834], ["Ga", "2c", "1/3", "2/3", 0.25], ["C", "2a", 0, 0, 0]], "relaxed_in": "r²SCAN", "starting_structure": "a calculated one from the Materials Project", "slab": {"atoms": 40, "thickness_A": 12.6, "surface_cell": {"a": 2.96, "b": 12.82, "gamma": 83.4}}}, "values": {"mean_surface_energy_J_per_m2": 2.0, "work_function_eV": [4.25, 4.46], "mean_tensile_surface_stress_averaged_over_directions_N_per_m": 1.7, "outer_atoms_move_out_from_slab_middle_A": [{"Cr": -0.15}, {"Ga": -0.19}], "moment_within_spheres_of_topmost_atoms_μB": [{"Cr": 2.59}, {"Cr": 2.34}], "their_moment_within_spheres_in_the_crystal_μB": [{"Cr": 1.84}, {"Cr": 1.84}]}, "ground_state": {"method": "r²SCAN", "program": "dft", "energy_above_hull_meV_per_atom": 0, "magnetic_order": "antiferromagnetic"}, "run_times": {"this_property": ["The learned potential PET-OMat, first guess at the structure, which DFT may not use (8 atoms): 8 s on 4 vCPUs (Intel Xeon).", "The learned potential PET-OMat, screening and relaxations of candidate slabs, 3 runs (at most 96 atoms): from 22 s (1 face) to 2.3 min (13 faces) on 16 vCPUs (Intel Xeon), summing to 3.6 min.", "r²SCAN relaxation in a fixed cell, 3 runs (spin-polarised, cell with vacuum): from 27 s (8 atoms, 169 k-points, 4 steps) to 15 min (40 atoms, 39 k-points, 5 steps) on 16 vCPUs, summing to 29 min.", "r²SCAN single point, 5 runs (spin-polarised): from 49 s (8 atoms, 2,166 k-points) to 30 min (40 atoms, 95 k-points, cell with vacuum) on 16 vCPUs (AMD EPYC), summing to 48 min.", "r²SCAN single point (8 atoms, 361 k-points, spin-polarised, cell with vacuum): 90 s on 4 vCPUs (Intel Xeon).", "Together these used 22 vCPU-hours.", "These runs were for 3 cuts of its faces together."]}}